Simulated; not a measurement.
{"series": "PO* → O* + P*, on the clean faces of conductors", "what_changes": "the face", "about": "These values are gathered from the members' own records, and the series may have further members that aren't given here. A pair of members is compared in the methods that have both. The methods disagree on it if two put it in opposite orders, each by more than any stated margin, and it's otherwise too close to tell if one is within that margin. Signs are counted likewise. A percentage is null where the mean size is within the margin. Agreement between methods doesn't show that they're right.", "quantities": [{"quantity": "the reaction's energy, in eV", "methods_and_checks": ["Plane-wave PAW DFT. rev-vdW-DF2 made the structures and vibrations, from starts that learned potentials proposed, and r²SCAN+rVV10, optB88-vdW and RPBE are single points on those structures. optB88-vdW is close kin to rev-vdW-DF2, so their agreement shows little, and RPBE has no dispersion, so it binds large fragments too weakly. A star marks what is adsorbed. Each fragment is alone in its cell on a clean face, where a film that grows is crowded and rough. Energies are electronic, with no zero-point energy unless they say so. Against 9 binding energies of H, O and small molecules on Ru, Rh and Ir, derived from measurements, the mean absolute error was 0.33 eV (29% of the mean size) in rev-vdW-DF2, 0.49 (43%) in r²SCAN+rVV10, 0.33 (29%) in optB88-vdW and 0.29 (25%) in RPBE. In rev-vdW-DF2, all of them were too strong. RPBE's error is mostly that of NH₃ and two alkanes, which it binds too weakly or not at all. In rev-vdW-DF2, 7 differences between them of over 0.2 eV (0.61 on average) were 25% off, and 100% had the right sign. So rev-vdW-DF2 missed our pass mark (0.2 eV and 25%, with differences under 50% off and 85% right in sign). Trends between faces are barely tested. No measured case had a halogen, a precursor or a large ligand, or was on Mo or a compound. No measured case had B, Si, P, a bare cluster or a C–C scission, and the error in an energy of formation grows with each atom."], "members": [{"member": "Al₃Sc(111)", "rev-vdW-DF2": -2.03, "r²SCAN+rVV10": -2.39, "optB88-vdW": -2.11, "RPBE": -1.98}, {"member": "Al₃Ta(110)", "rev-vdW-DF2": -1.47, "r²SCAN+rVV10": -1.56, "optB88-vdW": -1.56, "RPBE": -1.33}, {"member": "Al₃Ti(110)", "rev-vdW-DF2": -1.64, "r²SCAN+rVV10": -1.8, "optB88-vdW": -1.77, "RPBE": -1.64}, {"member": "C54-TiSi₂(111)", "rev-vdW-DF2": -0.96, "r²SCAN+rVV10": -1.05, "optB88-vdW": -0.95, "RPBE": -0.93}, {"member": "Co(0001)", "rev-vdW-DF2": -0.34, "r²SCAN+rVV10": -0.37, "optB88-vdW": -0.36, "RPBE": 0.0}, {"member": "CoAl(110)", "rev-vdW-DF2": -0.53, "r²SCAN+rVV10": -0.55, "optB88-vdW": -0.62, "RPBE": -0.22}, {"member": "CoSi(100)", "note": "PO* has a moment, but r²SCAN+rVV10 would make the whole slab a magnet. So that method ran without spin, and its energy includes rev-vdW-DF2's change with spin, of -0.01 eV.", "rev-vdW-DF2": -0.23, "r²SCAN+rVV10": -0.23, "optB88-vdW": -0.29, "RPBE": -0.13}, {"member": "CoSi₂(111)", "rev-vdW-DF2": 0.48, "r²SCAN+rVV10": 0.53, "optB88-vdW": 0.42, "RPBE": 0.45}, {"member": "CsCl-type RuSi(110)", "rev-vdW-DF2": -0.06, "r²SCAN+rVV10": -0.26, "optB88-vdW": 0.03, "RPBE": 0.18}, {"member": "Ir(111)", "rev-vdW-DF2": 0.29, "r²SCAN+rVV10": 0.31, "optB88-vdW": 0.3, "RPBE": 0.59}, {"member": "Ir(211)", "rev-vdW-DF2": -0.44, "r²SCAN+rVV10": -0.39, "optB88-vdW": -0.41, "RPBE": -0.31}, {"member": "IrAl(110)", "rev-vdW-DF2": 0.0, "r²SCAN+rVV10": -0.06, "optB88-vdW": -0.01, "RPBE": 0.11}, {"member": "IrSi(011)", "rev-vdW-DF2": 1.3, "r²SCAN+rVV10": 1.1, "optB88-vdW": 1.38, "RPBE": 1.22}, {"member": "MnP-type RhSi(011)", "rev-vdW-DF2": 0.79, "r²SCAN+rVV10": 0.66, "optB88-vdW": 0.81, "RPBE": 0.69}, {"member": "Mo(110)", "rev-vdW-DF2": -1.78, "r²SCAN+rVV10": -1.97, "optB88-vdW": -1.78, "RPBE": -1.77}, {"member": "Mo(321)", "rev-vdW-DF2": -1.46, "r²SCAN+rVV10": -1.58, "optB88-vdW": -1.47, "RPBE": -1.42}, {"member": "Mo₃Si(110)", "rev-vdW-DF2": -0.76, "r²SCAN+rVV10": -0.82, "optB88-vdW": -0.74, "RPBE": -0.69}, {"member": "NbSi₂(10-12)", "note": "O* moves an atom of the slab by 0.78 Å, so it doesn't simply lie on the face as that was cut.", "rev-vdW-DF2": -1.55, "r²SCAN+rVV10": -1.72, "optB88-vdW": -1.64, "RPBE": -1.55}, {"member": "NiAl(110)", "rev-vdW-DF2": -0.85, "r²SCAN+rVV10": -0.99, "optB88-vdW": -0.91, "RPBE": -0.71}, {"member": "NiSi(111)", "rev-vdW-DF2": -0.76, "r²SCAN+rVV10": -0.86, "optB88-vdW": -0.74, "RPBE": -0.69}, {"member": "NiSi₂(111)", "rev-vdW-DF2": 0.17, "r²SCAN+rVV10": 0.29, "optB88-vdW": 0.08, "RPBE": 0.01}, {"member": "Pt(111)", "rev-vdW-DF2": 1.03, "r²SCAN+rVV10": 1.0, "optB88-vdW": 1.06, "RPBE": 1.38}, {"member": "PtSi(011)", "note": "O* moves an atom of the slab by 1.6 Å, so it doesn't simply lie on the face as that was cut.", "rev-vdW-DF2": 0.62, "r²SCAN+rVV10": 0.67, "optB88-vdW": 0.53, "RPBE": 0.68}, {"member": "Rh(100)", "rev-vdW-DF2": 0.01, "r²SCAN+rVV10": -0.08, "optB88-vdW": 0.03, "RPBE": 0.34}, {"member": "Rh(111)", "rev-vdW-DF2": 0.19, "r²SCAN+rVV10": 0.17, "optB88-vdW": 0.2, "RPBE": 0.5}, {"member": "Rh(211)", "rev-vdW-DF2": -0.12, "r²SCAN+rVV10": -0.03, "optB88-vdW": -0.11, "RPBE": -0.1}, {"member": "RhAl(110)", "rev-vdW-DF2": 0.02, "r²SCAN+rVV10": -0.12, "optB88-vdW": -0.07, "RPBE": 0.11}, {"member": "Ru(0001)", "rev-vdW-DF2": -0.83, "r²SCAN+rVV10": -0.94, "optB88-vdW": -0.81, "RPBE": -0.45}, {"member": "Ru(10-15)", "rev-vdW-DF2": -0.97, "r²SCAN+rVV10": -0.98, "optB88-vdW": -0.95, "RPBE": -0.93}, {"member": "RuAl(100)", "rev-vdW-DF2": -0.82, "r²SCAN+rVV10": -0.79, "optB88-vdW": -0.88, "RPBE": -0.94}, {"member": "TaSi₂(10-12)", "note": "O* moves an atom of the slab by 0.77 Å, so it doesn't simply lie on the face as that was cut.", "rev-vdW-DF2": -1.6, "r²SCAN+rVV10": -1.76, "optB88-vdW": -1.7, "RPBE": -1.59}, {"member": "γ-TiAl(110)", "rev-vdW-DF2": -1.97, "r²SCAN+rVV10": -2.14, "optB88-vdW": -1.99, "RPBE": -1.94}, {"member": "δ-Ni₂Si(100)", "note": "P* moves an atom of the slab by 0.76 Å, so it doesn't simply lie on the face as that was cut.", "rev-vdW-DF2": -0.59, "r²SCAN+rVV10": -0.61, "optB88-vdW": -0.62, "RPBE": -0.79}, {"member": "θ-CuAl₂(001)", "rev-vdW-DF2": -1.72, "r²SCAN+rVV10": -1.88, "optB88-vdW": -1.79, "RPBE": -1.7}], "agreement": {"margin": 0.05, "all methods but RPBE": {"on_each_member's_sign": {"agree": 29, "disagree": 0, "too_close_to_tell": 5}, "on_each_pair's_order": {"agree": 527, "disagree": 6, "too_close_to_tell": 28}}, "all methods": {"on_each_member's_sign": {"agree": 27, "disagree": 4, "too_close_to_tell": 3}, "on_each_pair's_order": {"agree": 506, "disagree": 24, "too_close_to_tell": 31}}, "r²SCAN+rVV10 against rev-vdW-DF2": {"on_each_member's_sign": {"agree": 30, "disagree": 0, "too_close_to_tell": 4}, "on_each_pair's_order": {"agree": 537, "disagree": 3, "too_close_to_tell": 21}, "mean_difference": -0.0771, "mean_absolute_difference_as_percent_of_the_mean_size": 12.1, "mean_absolute_difference_in_changes_between_members_as_percent_of_their_mean_size": 11.1}, "optB88-vdW against rev-vdW-DF2": {"on_each_member's_sign": {"agree": 30, "disagree": 0, "too_close_to_tell": 4}, "on_each_pair's_order": {"agree": 536, "disagree": 1, "too_close_to_tell": 24}, "mean_difference": -0.0253, "mean_absolute_difference_as_percent_of_the_mean_size": 5.8, "mean_absolute_difference_in_changes_between_members_as_percent_of_their_mean_size": 6.1}, "RPBE against rev-vdW-DF2": {"on_each_member's_sign": {"agree": 28, "disagree": 1, "too_close_to_tell": 5}, "on_each_pair's_order": {"agree": 523, "disagree": 17, "too_close_to_tell": 21}, "mean_difference": 0.0891, "mean_absolute_difference_as_percent_of_the_mean_size": 15.5, "mean_absolute_difference_in_changes_between_members_as_percent_of_their_mean_size": 16.6}}}, {"quantity": "the barrier, as the rise from the reactants to the highest of them, the top and the products, in eV", "methods_and_checks": ["Plane-wave PAW DFT. rev-vdW-DF2 made the structures and vibrations, from starts that learned potentials proposed, and r²SCAN+rVV10, optB88-vdW and RPBE are single points on those structures. optB88-vdW is close kin to rev-vdW-DF2, so their agreement shows little, and RPBE has no dispersion, so it binds large fragments too weakly. A star marks what is adsorbed. Each fragment is alone in its cell on a clean face, where a film that grows is crowded and rough. Energies are electronic, with no zero-point energy unless they say so. Against 15 barriers of small molecules on Ru, Rh, Ir and NiAl, derived from measurements (three are those of functionals that match molecular beams, one of them RPBE), the mean absolute error was 0.41 eV (46% of the mean size) in rev-vdW-DF2, 0.50 (55%) in r²SCAN+rVV10, 0.35 (39%) in optB88-vdW and 0.16 (18%) in RPBE. On average rev-vdW-DF2 put the 7 from the gas 0.56 eV (77%) too low, the 5 splittings on the surface 0.29 eV (31%) too low and the 3 recombinations 0.28 eV (22%) too high. In rev-vdW-DF2, 29 differences between them of over 0.2 eV (0.87 on average) were 58% off, and 86% had the right sign. So rev-vdW-DF2 missed our pass mark (0.2 eV and 25%, with differences under 50% off and 85% right in sign). RPBE met it. Trends between faces are barely tested. No measured case had a halogen, a precursor or a large ligand, or was on Mo or a silicide. No measured case had B, Si, P, a bare cluster or a C–C scission, and the error in an energy of formation grows with each atom."]}]}